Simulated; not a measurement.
{"formula": "YScAl4", "space_group": "F-43m", "property": "electric field gradients and quadrupole couplings", "method": {"name": "r²SCAN", "program": "dft", "known_error": "In our tests on 74 crystals, 83 quadrupole couplings of various elements lay typically 10% from the measured ones, and within 25% four times in five, though small ones can be far off."}, "notes": ["The gradients are for atoms at rest. Vzz is the tensor's principal value of largest size. A coupling is the size of eQVzz/h, for the isotope's tabulated quadrupole moment Q (Stone, IAEA, INDC(NDS)-0833, 2021)."], "values": {"sites": {"Y": {"Vzz_1e21_V_per_m2": 0.0}, "Sc": {"Vzz_1e21_V_per_m2": 0.0}, "Al": {"Vzz_1e21_V_per_m2": 0.87, "asymmetry": 0.0, "Vzz_axis": "along ⟨111⟩", "isotope": "27Al", "quadrupole_coupling_size_MHz": 3.07, "highest_NQR_line_MHz": 0.922}}}, "structure": {"cell": {"a": 7.712}, "sites": [["Y", "4a", 0, 0, 0], ["Sc", "4c", 0.25, 0.25, 0.25], ["Al", "16e", 0.6248, 0.6248, 0.6248]], "relaxed_in": "r²SCAN", "starting_structure": "a calculated one from the Alexandria database"}, "ground_state": {"method": "r²SCAN", "program": "dft", "energy_above_hull_meV_per_atom": 11, "magnetic_order": "none"}, "notes_on_the_results": {"notes": ["Among the atoms of Al, Vzz lies along 4 different directions.", "By Löwdin's projections, Al's p orbital along the axis of Vzz holds 0.68 electrons, and the two across it 0.86 each on average. These counts move charge from anions to cations, so they compare only between sites with like neighbours, and to about 0.03 electron. In our tests an imbalance of under 0.2 electron followed the gradient poorly."]}, "run_times": {"this_property": ["r²SCAN single point with electric field gradients, 2 runs (6 atoms): 8 s (12×12×12 k-mesh) and 10 s (15×15×15 k-mesh) on 4 vCPUs (AMD EPYC).", "r²SCAN single point (6 atoms, 9×9×9 k-mesh): 5 s on 4 vCPUs (AMD EPYC).", "Together these used 92 vCPU-seconds."]}}